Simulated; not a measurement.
{"formula": "Ta2Al", "space_group": "P4_2/mnm", "property": "relaxed structure and ground state", "method": {"name": "optB86b-vdW", "program": "VASP 6.6.1", "in_general": "The crystal is relaxed with density functional theory in VASP, a plane-wave PAW code, using optB86b-vdW, a nonlocal van der Waals functional, with spin. DFT starts from a learned potential's guess (PET-MAD or PET-OMat) where that lies near the starting structure, and from the starting structure too where the guess goes far. A few collinear magnetic orders are tried wherever a moment survives, and the relaxation keeps the starting symmetry unless such an order lowers it. All this is at 0 K, for perfectly ordered crystals, without zero-point energy, spin–orbit coupling or a Hubbard U. VASP gives the energies, forces and stresses, and our own optimiser moves the atoms and the cell, with the stress corrected for the finite cutoff."}, "values": {"volume_Å3_per_atom": 16.9, "density_g_per_cm3": 12.74, "formation_energy_eV_per_atom": -0.238, "band_gap_eV": 0.0, "magnetic_order": "none"}, "structure": {"cell": {"a": 9.886, "c": 5.187}, "sites": [["Ta", "4f", 0.3977, 0.3977, 0], ["Ta", "8i", 0.1293, 0.4642, 0], ["Ta", "8j", 0.1816, 0.1816, 0.2518], ["Al", "2a", 0, 0, 0], ["Al", "8i", 0.0664, 0.7374, 0]], "relaxed_in": "optB86b-vdW", "starting_structure": "a calculated one from the Materials Project", "before_relaxation": {"space_group": "P4_2/mnm", "cell": {"a": 9.905, "c": 5.195}, "sites": [["Ta", "4f", 0.398, 0.398, 0], ["Ta", "8i", 0.1292, 0.4642, 0], ["Ta", "8j", 0.1814, 0.1814, 0.2518], ["Al", "2a", 0, 0, 0], ["Al", "8i", 0.0664, 0.7376, 0]]}}, "notes_on_the_results": {"notes": ["Relaxed Ta₂Al: space group P4_2/mnm, 30 atoms in the primitive cell, 16.90 Å³ per atom, 12.74 g/cm³", "Neighbours: Ta1 has 9 Ta at 2.73 to 3.29 Å and 6 Al (2 at 2.96 and 4 at 3.06 Å). Ta2 has 10 Ta (2 at 2.65 to 2.73 and 8 at 3.13 to 3.20 Å) and 4 Al (1 at 2.77, 1 at 2.78 and 2 at 2.82 Å). Ta3 has 9 Ta (2 at 2.58 to 2.61 and 7 at 3.13 to 3.29 Å) and 5 Al (3 at 2.86 and 2 at 2.89 Å). Al1 has 4 Al at 2.68 Å and 8 Ta (4 at 2.86 and 4 at 2.96 Å) [icosahedron]. Al2 has 2 Al at 2.68 and 2.74 Å and 10 Ta at 2.77 to 3.06 Å [icosahedron].", "Formation energy: −0.238 eV per atom, from bcc Ta (space group Im-3m) and fcc Al (space group Fm-3m).", "Magnetism: no moments. No lower state came from starting with parallel spins.", "Band gap (optB86b-vdW): none, so it is a metal. The density of states at the Fermi level, averaged over about 0.1 eV, is 0.57 per eV per atom."]}, "run_times": {"this_calculation": ["The learned potential PET-MAD, first guess at the structure, which DFT may not use (30 atoms): 12 s on 4 vCPUs (Intel Xeon).", "VASP, optB86b-vdW single point, 4 runs (30 atoms): from 2.1 min (12 k-points, spin-polarised, light settings) to 11 min (54 k-points, light settings) on 32 vCPUs, summing to 19 min.", "The learned potential PET-OMat, finite-difference Hessian to precondition DFT's relaxation (30 atoms): 17 s on 4 vCPUs (AMD EPYC).", "VASP, optB86b-vdW relaxation (30 atoms, 54 k-points, 4 steps): 12 min on 32 vCPUs (Intel Xeon).", "VASP, optB86b-vdW single point with band energies (30 atoms, 80 k-points, bands at 54 k-points): 14 min on 32 vCPUs (Intel Xeon).", "Together these used 24 vCPU-hours."]}}